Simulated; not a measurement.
{"formula": "Zn2SnS4", "space_group": "I-42m", "property": "band gap under pressure", "method": {"name": "r²SCAN, from cells of slightly less and more volume with the shape and atoms relaxed, at 0 K", "program": "dft", "known_error": "In our tests of r²SCAN on nine mostly stiff crystals without moments, the gap's dE/d ln V was on average 1.0 eV from the measured one and its dE/dP 7 meV per GPa, though a soft crystal's error per GPa can be many times that."}, "notes": ["The slopes leave out spin–orbit coupling, which can change them.", "The remaining notes are on the crystal's structure and ground state.", "The gap in r²SCAN is typically 20 to 30% too narrow, by our tests."], "caution": "Some of these results are doubtful; see the notes after them.", "structure": {"cell": {"a": 5.428, "c": 10.711}, "sites": [["Zn", "4d", 0, 0.5, 0.25], ["Sn", "2a", 0, 0, 0], ["S", "8i", 0.2385, 0.2385, 0.3752]], "relaxed_in": "r²SCAN", "starting_structure": "a calculated one, made by putting other elements into a structure from the Materials Project or the Crystallography Open Database and relaxing it with the learned potential PET-OMat"}, "values": {"gap_slope_with_pressure_meV_per_GPa": null, "gap_slope_with_log_volume_eV": null, "least_direct_gap_slope_with_log_volume_eV": null, "hydrostatic_bulk_modulus_GPa": 41.8}, "ground_state": {"method": "r²SCAN", "program": "dft", "energy_above_hull_meV_per_atom": 42, "band_gap_eV": 2.18, "band_gap_with_spin_orbit_eV": 2.17, "magnetic_order": "none"}, "notes_on_the_results": {"notes": ["With 2% less and more volume (steps of 0.02 in ln V), and the shape and atoms relaxed, the pressure changes by +0.86 and −0.81 GPa, which is a bulk modulus of 41.8 GPa. Each 1% of volume changes a by 0.40% and c by 0.21%.", "The r²SCAN gap changes by 0 meV when squeezed and by −9 meV when stretched. Those make no single slope. The squeezed side alone gives a dE/d ln V of 0.00 eV and the stretched side −0.46, and neither counts as a result.", "The least direct gap changes by 0 meV when squeezed and by −9 meV when stretched. Those make no single slope. The squeezed side alone gives a dE/d ln V of 0.00 eV and the stretched side −0.46, and neither counts as a result."]}, "run_times": {"this_property": ["r²SCAN relaxation in a fixed cell, 5 runs (7 atoms, 245 k-points): from 8 s (1 step) to 13 s (2 steps) on 4 vCPUs (AMD EPYC), summing to 59 s.", "r²SCAN single point with band energies, 3 runs (7 atoms, 75 k-points, bands at 40 k-points): 5 to 9 s each on 4 vCPUs (AMD EPYC), summing to 22 s.", "Together these used 5.4 vCPU-minutes."]}}